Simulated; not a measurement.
{"series": "XPS lines: Interstitial O, in a stack of monoclinic HfO₂(010) between TiN(001) electrodes with 3.7 more O per nm², by its depth", "what_changes": "its depth. The atom with the hole differs too, as each member says", "about": "These values are gathered from the members' own records, and the series may have further members that aren't given here. A pair of members is compared in the methods that have both. The methods disagree on it if two put it in opposite orders, each by more than any stated margin, and it's otherwise too close to tell if one is within that margin. Signs are counted likewise. A percentage is null where the mean size is within the margin. Agreement between methods doesn't show that they're right.", "quantities": [{"quantity": "the added atom's O 1s binding energy from the Fermi level, in eV", "methods_and_checks": ["XPS binding energies by ΔSCF in VASP 6.6.1, with plane waves to 420 eV and PAW potentials, in the meta-GGA r²SCAN, the meta-GGA LAK and the GGA PBEsol, each self-consistent. A binding energy is the total energy with one core electron taken from one atom, less the ground state's, with the atoms held. The valence electrons relax about the hole. The hole is spherical and has no spin, and the other core electrons are frozen, so there are no multiplets, spin–orbit splittings, satellites or widths. The structures were relaxed beforehand in our DFT code's r²SCAN. The runs have the one k-point (¼, ¼, 0), 0.2 eV of Gaussian smearing and no spin. The electron goes to the Fermi level, so the cell stays neutral. The hole's periodic images are removed by this study's own model of a Gaussian charge between grounded plates, with the oxide's calculated optical permittivity. The metal's electrons screen the hole, partly on its own atom, whose gain is counted in the bands within about 1 eV of the Fermi level. Holes are made only in the metal and within about 5.5 Å of it, since in so small a cell a further one and its images can pull the oxide's conduction band down to the Fermi level. The defect has the lowest form that a search found near its site, from starts that were built by rule or proposed by learned potentials. It's named as it was built, and its bonds show what it became. Only a few of the added and near atoms have a hole. Most near ones were picked for a bond to an added atom or for the largest change of their potential in our DFT code, so they aren't typical. The Fermi level sets its charge. Its own images are removed by that model too, with the static permittivity and a charge that is fitted to the far atoms' levels. Each binding energy is calculated as a difference from the same line in a gas, and put on an absolute scale by the measured O 1s at 539.9 eV in H₂O (as given in Huang, J. Chem. Theory Comput., 20, 7990, 2024). A shift uses no measured value. Against measurements, this study's HSE06 values (r²SCAN's at metals) were off on average by 0.32 eV (28.4%) in 55 shifts of atoms at interfaces or defects (with the right sign in 50 of the 51 of 0.3 eV or more), 0.33 eV (12.1%) in 16 shifts between layers (with the right sign in 16 of the 16 of 0.3 eV or more) and 0.42 eV (42% of a typical shift of 1 eV) in 38 lines counted from another element's or from a metal's Fermi level. Our marks are 25% with nine right signs in ten for each of the first two groups, and 0.5 eV for the third. By those, the first misses. Without GeO₂'s values, whose miss led us to change Ge's PAW file, the first group was 0.29 eV (26.6%) off, and the first misses. 49 more measured values have no calculated one. A measured peak's assignment to a bonding is itself often inferred, and some were measured on another shell, as Ga's and Ge's 3d. Of the shifts in the first two groups, O's 12 were 0.50 eV (32.1%) off. As a test of the frozen core, HSE06's shifts between gas molecules were set against all-electron ΔSCF in PySCF: O 1s was, on average over 15 shifts, 0.02 eV (1%) off. Each value is one atom's, in one small model, and atoms of one bonding differ by a few tenths of an eV in a glass. The core is frozen but for the hole."], "members": [{"member": "interstitial O, 2.3 Å into the electrode from the electrode's outer plane at interface 1: O297, added, with bonds to five Ti", "note": "With the defect, N89 lies 2.2 Å from its own site in the clean stack; the added O297 has taken the site of N89; 7 bonds beyond the defect's own atoms have formed or broken, so the changes include a rearrangement of the stack.", "r²SCAN": 530.67, "LAK": 530.66, "PBEsol": 530.75}, {"member": "interstitial O, 1.7 Å into the monoclinic HfO₂(010) from the electrode's outer plane at interface 1: O297, added, with bonds to two Ti and one Hf", "note": "With the defect, 4 bonds beyond the defect's own atoms have formed or broken, so the changes include a rearrangement of the stack.", "r²SCAN": 530.01, "LAK": 529.99, "PBEsol": 530.14}, {"member": "interstitial O, 2.0 Å into the monoclinic HfO₂(010) from the electrode's outer plane at interface 2: O297, added, with bonds to two Hf and two Ti", "note": "With the defect, 5 bonds beyond the defect's own atoms have formed or broken, so the changes include a rearrangement of the stack.", "r²SCAN": 530.16, "LAK": 530.14, "PBEsol": 530.28}], "agreement": {"margin": 0.1, "all methods": {"on_each_member's_sign": {"agree": 3, "disagree": 0}, "on_each_pair's_order": {"agree": 3, "disagree": 0}}, "LAK against r²SCAN": {"on_each_member's_sign": {"agree": 3, "disagree": 0}, "on_each_pair's_order": {"agree": 3, "disagree": 0}, "mean_difference": -0.0167, "mean_absolute_difference_as_percent_of_the_mean_size": 0.0, "mean_absolute_difference_in_changes_between_members_as_percent_of_their_mean_size": 1.5}, "PBEsol against r²SCAN": {"on_each_member's_sign": {"agree": 3, "disagree": 0}, "on_each_pair's_order": {"agree": 3, "disagree": 0}, "mean_difference": 0.11, "mean_absolute_difference_as_percent_of_the_mean_size": 0.0, "mean_absolute_difference_in_changes_between_members_as_percent_of_their_mean_size": 7.6}}}, {"quantity": "the change that the defect makes in an atom's Ti 2p binding energy, in eV", "methods_and_checks": ["XPS binding energies by ΔSCF in VASP 6.6.1, with plane waves to 420 eV and PAW potentials, in the meta-GGA r²SCAN, the meta-GGA LAK and the GGA PBEsol, each self-consistent. A binding energy is the total energy with one core electron taken from one atom, less the ground state's, with the atoms held. The valence electrons relax about the hole. The hole is spherical and has no spin, and the other core electrons are frozen, so there are no multiplets, spin–orbit splittings, satellites or widths. The structures were relaxed beforehand in our DFT code's r²SCAN. The runs have the one k-point (¼, ¼, 0), 0.2 eV of Gaussian smearing and no spin. The electron goes to the Fermi level, so the cell stays neutral. The hole's periodic images are removed by this study's own model of a Gaussian charge between grounded plates, with the oxide's calculated optical permittivity. The metal's electrons screen the hole, partly on its own atom, whose gain is counted in the bands within about 1 eV of the Fermi level. Holes are made only in the metal and within about 5.5 Å of it, since in so small a cell a further one and its images can pull the oxide's conduction band down to the Fermi level. The defect has the lowest form that a search found near its site, from starts that were built by rule or proposed by learned potentials. It's named as it was built, and its bonds show what it became. Only a few of the added and near atoms have a hole. Most near ones were picked for a bond to an added atom or for the largest change of their potential in our DFT code, so they aren't typical. The Fermi level sets its charge. Its own images are removed by that model too, with the static permittivity and a charge that is fitted to the far atoms' levels. Each binding energy is calculated as a difference from the same line in a gas, and put on an absolute scale by the measured Ti 2p₃/₂ at 465.4 eV in TiCl₄ (as given in Kahk, Faraday Discuss., 236, 364, 2022). A shift uses no measured value. Against measurements, this study's HSE06 values (r²SCAN's at metals) were off on average by 0.32 eV (28.4%) in 55 shifts of atoms at interfaces or defects (with the right sign in 50 of the 51 of 0.3 eV or more), 0.33 eV (12.1%) in 16 shifts between layers (with the right sign in 16 of the 16 of 0.3 eV or more) and 0.42 eV (42% of a typical shift of 1 eV) in 38 lines counted from another element's or from a metal's Fermi level. Our marks are 25% with nine right signs in ten for each of the first two groups, and 0.5 eV for the third. By those, the first misses. Without GeO₂'s values, whose miss led us to change Ge's PAW file, the first group was 0.29 eV (26.6%) off, and the first misses. 49 more measured values have no calculated one. A measured peak's assignment to a bonding is itself often inferred, and some were measured on another shell, as Ga's and Ge's 3d. As a test of the frozen core, HSE06's shifts between gas molecules were set against all-electron ΔSCF in PySCF: Ti 2p was, in one shift, 0.29 eV (7%) too large. Each value is one atom's, in one small model, and atoms of one bonding differ by a few tenths of an eV in a glass. The core is frozen but for the hole."], "members": [{"member": "interstitial O, 2.3 Å into the electrode from the electrode's outer plane at interface 1: Ti95, bonded to the added O, with bonds to five N and one O", "note": "With the defect, N89 lies 2.2 Å from its own site in the clean stack; the added O297 has taken the site of N89; 7 bonds beyond the defect's own atoms have formed or broken, so the changes include a rearrangement of the stack.", "r²SCAN": 0.13, "LAK": 0.12, "PBEsol": 0.12}, {"member": "interstitial O, 1.7 Å into the monoclinic HfO₂(010) from the electrode's outer plane at interface 1: Ti110, bonded to the added O, with bonds to five N and two O", "note": "With the defect, 4 bonds beyond the defect's own atoms have formed or broken, so the changes include a rearrangement of the stack.", "r²SCAN": 0.35, "LAK": 0.35, "PBEsol": 0.34}, {"member": "interstitial O, 2.0 Å into the monoclinic HfO₂(010) from the electrode's outer plane at interface 2: Ti15, bonded to the added O, with bonds to five N and two O", "note": "With the defect, 5 bonds beyond the defect's own atoms have formed or broken, so the changes include a rearrangement of the stack.", "r²SCAN": 0.43, "LAK": 0.41, "PBEsol": 0.45}], "agreement": {"margin": 0.1, "all methods": {"on_each_member's_sign": {"agree": 3, "disagree": 0}, "on_each_pair's_order": {"agree": 2, "disagree": 0, "too_close_to_tell": 1}}, "LAK against r²SCAN": {"on_each_member's_sign": {"agree": 3, "disagree": 0}, "on_each_pair's_order": {"agree": 2, "disagree": 0, "too_close_to_tell": 1}, "mean_difference": -0.01, "mean_absolute_difference_as_percent_of_the_mean_size": 3.3, "mean_absolute_difference_in_changes_between_members_as_percent_of_their_mean_size": 6.7}, "PBEsol against r²SCAN": {"on_each_member's_sign": {"agree": 3, "disagree": 0}, "on_each_pair's_order": {"agree": 2, "disagree": 0, "too_close_to_tell": 1}, "mean_difference": 0.0, "mean_absolute_difference_as_percent_of_the_mean_size": 4.4, "mean_absolute_difference_in_changes_between_members_as_percent_of_their_mean_size": 10.0}}}, {"quantity": "the change that the defect makes in an atom's Hf 4f binding energy, in eV", "methods_and_checks": ["XPS binding energies by ΔSCF in VASP 6.6.1, with plane waves to 420 eV and PAW potentials, in the meta-GGA r²SCAN, the meta-GGA LAK and the GGA PBEsol, each self-consistent. A binding energy is the total energy with one core electron taken from one atom, less the ground state's, with the atoms held. The valence electrons relax about the hole. The hole is spherical and has no spin, and the other core electrons are frozen, so there are no multiplets, spin–orbit splittings, satellites or widths. The structures were relaxed beforehand in our DFT code's r²SCAN. The runs have the one k-point (¼, ¼, 0), 0.2 eV of Gaussian smearing and no spin. The electron goes to the Fermi level, so the cell stays neutral. The hole's periodic images are removed by this study's own model of a Gaussian charge between grounded plates, with the oxide's calculated optical permittivity. The metal's electrons screen the hole, partly on its own atom, whose gain is counted in the bands within about 1 eV of the Fermi level. Holes are made only in the metal and within about 5.5 Å of it, since in so small a cell a further one and its images can pull the oxide's conduction band down to the Fermi level. The defect has the lowest form that a search found near its site, from starts that were built by rule or proposed by learned potentials. It's named as it was built, and its bonds show what it became. Only a few of the added and near atoms have a hole. Most near ones were picked for a bond to an added atom or for the largest change of their potential in our DFT code, so they aren't typical. The Fermi level sets its charge. Its own images are removed by that model too, with the static permittivity and a charge that is fitted to the far atoms' levels. Each binding energy is calculated as a difference from the same line in a gas. A shift uses no measured value. Against measurements, this study's HSE06 values (r²SCAN's at metals) were off on average by 0.32 eV (28.4%) in 55 shifts of atoms at interfaces or defects (with the right sign in 50 of the 51 of 0.3 eV or more), 0.33 eV (12.1%) in 16 shifts between layers (with the right sign in 16 of the 16 of 0.3 eV or more) and 0.42 eV (42% of a typical shift of 1 eV) in 38 lines counted from another element's or from a metal's Fermi level. Our marks are 25% with nine right signs in ten for each of the first two groups, and 0.5 eV for the third. By those, the first misses. Without GeO₂'s values, whose miss led us to change Ge's PAW file, the first group was 0.29 eV (26.6%) off, and the first misses. 49 more measured values have no calculated one. A measured peak's assignment to a bonding is itself often inferred, and some were measured on another shell, as Ga's and Ge's 3d. As a test of the frozen core, HSE06's shifts between gas molecules were set against all-electron ΔSCF in PySCF: Hf 4f was, on average over 3 shifts, 0.29 eV (21%) too large. Each value is one atom's, in one small model, and atoms of one bonding differ by a few tenths of an eV in a glass. The core is frozen but for the hole."], "members": [{"member": "interstitial O, 1.7 Å into the monoclinic HfO₂(010) from the electrode's outer plane at interface 1: Hf132, bonded to the added O, with bonds to six O", "note": "With the defect, 4 bonds beyond the defect's own atoms have formed or broken, so the changes include a rearrangement of the stack. In r²SCAN and LAK the hole on Hf132 with the defect takes much of an electron from the metal, so its line is a well-screened state's, up to about 1 eV under the poorly screened one.", "r²SCAN": -0.5, "LAK": -0.52, "PBEsol": -0.46}, {"member": "interstitial O, 2.0 Å into the monoclinic HfO₂(010) from the electrode's outer plane at interface 2: Hf278, bonded to the added O, with bonds to six O", "note": "With the defect, 5 bonds beyond the defect's own atoms have formed or broken, so the changes include a rearrangement of the stack. In LAK the hole on Hf278 with the defect takes much of an electron from the metal, so its line is a well-screened state's, up to about 1 eV under the poorly screened one.", "r²SCAN": -0.54, "LAK": -0.55, "PBEsol": -0.5}], "agreement": {"margin": 0.1, "all methods": {"on_each_member's_sign": {"agree": 2, "disagree": 0}, "on_each_pair's_order": {"agree": 0, "disagree": 0, "too_close_to_tell": 1}}, "LAK against r²SCAN": {"on_each_member's_sign": {"agree": 2, "disagree": 0}, "on_each_pair's_order": {"agree": 0, "disagree": 0, "too_close_to_tell": 1}, "mean_difference": -0.015, "mean_absolute_difference_as_percent_of_the_mean_size": 2.9, "mean_absolute_difference_in_changes_between_members_as_percent_of_their_mean_size": null}, "PBEsol against r²SCAN": {"on_each_member's_sign": {"agree": 2, "disagree": 0}, "on_each_pair's_order": {"agree": 0, "disagree": 0, "too_close_to_tell": 1}, "mean_difference": 0.04, "mean_absolute_difference_as_percent_of_the_mean_size": 7.7, "mean_absolute_difference_in_changes_between_members_as_percent_of_their_mean_size": null}}}, {"quantity": "the change that the defect makes in an atom's O 1s binding energy, in eV", "methods_and_checks": ["XPS binding energies by ΔSCF in VASP 6.6.1, with plane waves to 420 eV and PAW potentials, in the meta-GGA r²SCAN, the meta-GGA LAK and the GGA PBEsol, each self-consistent. A binding energy is the total energy with one core electron taken from one atom, less the ground state's, with the atoms held. The valence electrons relax about the hole. The hole is spherical and has no spin, and the other core electrons are frozen, so there are no multiplets, spin–orbit splittings, satellites or widths. The structures were relaxed beforehand in our DFT code's r²SCAN. The runs have the one k-point (¼, ¼, 0), 0.2 eV of Gaussian smearing and no spin. The electron goes to the Fermi level, so the cell stays neutral. The hole's periodic images are removed by this study's own model of a Gaussian charge between grounded plates, with the oxide's calculated optical permittivity. The metal's electrons screen the hole, partly on its own atom, whose gain is counted in the bands within about 1 eV of the Fermi level. Holes are made only in the metal and within about 5.5 Å of it, since in so small a cell a further one and its images can pull the oxide's conduction band down to the Fermi level. The defect has the lowest form that a search found near its site, from starts that were built by rule or proposed by learned potentials. It's named as it was built, and its bonds show what it became. Only a few of the added and near atoms have a hole. Most near ones were picked for a bond to an added atom or for the largest change of their potential in our DFT code, so they aren't typical. The Fermi level sets its charge. Its own images are removed by that model too, with the static permittivity and a charge that is fitted to the far atoms' levels. Each binding energy is calculated as a difference from the same line in a gas, and put on an absolute scale by the measured O 1s at 539.9 eV in H₂O (as given in Huang, J. Chem. Theory Comput., 20, 7990, 2024). A shift uses no measured value. Against measurements, this study's HSE06 values (r²SCAN's at metals) were off on average by 0.32 eV (28.4%) in 55 shifts of atoms at interfaces or defects (with the right sign in 50 of the 51 of 0.3 eV or more), 0.33 eV (12.1%) in 16 shifts between layers (with the right sign in 16 of the 16 of 0.3 eV or more) and 0.42 eV (42% of a typical shift of 1 eV) in 38 lines counted from another element's or from a metal's Fermi level. Our marks are 25% with nine right signs in ten for each of the first two groups, and 0.5 eV for the third. By those, the first misses. Without GeO₂'s values, whose miss led us to change Ge's PAW file, the first group was 0.29 eV (26.6%) off, and the first misses. 49 more measured values have no calculated one. A measured peak's assignment to a bonding is itself often inferred, and some were measured on another shell, as Ga's and Ge's 3d. Of the shifts in the first two groups, O's 12 were 0.50 eV (32.1%) off. As a test of the frozen core, HSE06's shifts between gas molecules were set against all-electron ΔSCF in PySCF: O 1s was, on average over 15 shifts, 0.02 eV (1%) off. Each value is one atom's, in one small model, and atoms of one bonding differ by a few tenths of an eV in a glass. The core is frozen but for the hole."], "members": [{"member": "interstitial O, 1.7 Å into the monoclinic HfO₂(010) from the electrode's outer plane at interface 1: O140, 3.1 Å from the defect's centre, with bonds to three Hf", "note": "With the defect, 4 bonds beyond the defect's own atoms have formed or broken, so the changes include a rearrangement of the stack.", "r²SCAN": 0.29, "LAK": 0.28, "PBEsol": 0.28}, {"member": "interstitial O, 2.0 Å into the monoclinic HfO₂(010) from the electrode's outer plane at interface 2: O266, 2.6 Å from the defect's centre, with bonds to four Hf", "note": "With the defect, 5 bonds beyond the defect's own atoms have formed or broken, so the changes include a rearrangement of the stack.", "r²SCAN": 0.33, "LAK": 0.32, "PBEsol": 0.31}], "agreement": {"margin": 0.1, "all methods": {"on_each_member's_sign": {"agree": 2, "disagree": 0}, "on_each_pair's_order": {"agree": 0, "disagree": 0, "too_close_to_tell": 1}}, "LAK against r²SCAN": {"on_each_member's_sign": {"agree": 2, "disagree": 0}, "on_each_pair's_order": {"agree": 0, "disagree": 0, "too_close_to_tell": 1}, "mean_difference": -0.01, "mean_absolute_difference_as_percent_of_the_mean_size": 3.2, "mean_absolute_difference_in_changes_between_members_as_percent_of_their_mean_size": null}, "PBEsol against r²SCAN": {"on_each_member's_sign": {"agree": 2, "disagree": 0}, "on_each_pair's_order": {"agree": 0, "disagree": 0, "too_close_to_tell": 1}, "mean_difference": -0.015, "mean_absolute_difference_as_percent_of_the_mean_size": 4.8, "mean_absolute_difference_in_changes_between_members_as_percent_of_their_mean_size": null}}}]}